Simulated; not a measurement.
{"formula": "Mg2VN3", "space_group": "C2/c", "property": "surface energy and band edges", "of": {"face": "(1 1 0)", "termination": "Mg, with N at 0.16 Å and Mg at 0.80 Å beneath it as cut"}, "method": {"name": "r²SCAN on a slab, with HSE06 for the band edges that are marked so", "program": "dft", "known_error": "In our tests on ten faces, ionisation energies were on average 0.4 eV off in HSE06 and 0.8 in r²SCAN, and up to 1.1 and 1.7 too low (MgO), and seven faces' affinities 0.3 and 0.4 eV off on average, and up to 0.9 and 1.2; the surface energy is untested."}, "notes": ["The cut breaks 21.7 Mg–N (2.10 to 2.15 Å) bonds per nm², for the two new faces together.", "The slab is bare and stoichiometric. A learned potential (PET-OMat) chose its cut and starting positions, from which r²SCAN relaxed it, with its middle held. A reconstruction may have been missed."], "caution": "Some of these results are doubtful; see the notes after them.", "structure": {"cell": {"a": 9.304, "b": 5.967, "c": 5.461, "beta": 118.22}, "sites": [["Mg", "8f", 0.1669, 0.0834, 0.0819], ["V", "4e", 0, 0.4157, 0.25], ["N", "4e", 0, 0.117, 0.25], ["N", "8f", 0.1505, 0.4347, 0.0602]], "relaxed_in": "r²SCAN", "starting_structure": "a guess, made by putting other elements into another crystal's structure, and relaxing or resizing it with learned potentials", "slab": {"atoms": 60, "thickness_A": 24.1, "surface_cell": {"a": 5.46, "b": 5.53, "gamma": 66.5}}}, "values": {"surface_energy_J_per_m2": 1.63, "ionisation_energy_eV": 3.46, "electron_affinity_eV": 2.74, "ionisation_energy_hse06_eV": 3.71, "electron_affinity_hse06_eV": 2.33, "gap_at_face_eV": 0.72, "tensile_surface_stress_averaged_over_directions_N_per_m": -1.5, "outer_atoms_move_out_from_slab_middle_A": {"Mg": -0.17}}, "ground_state": {"method": "r²SCAN", "program": "dft", "energy_above_hull_meV_per_atom": 21, "magnetic_order": "none"}, "notes_on_the_results": {"notes": ["Relaxed in a learned potential, the crystal itself gains a little by distorting, which may have lowered this surface energy by up to 0.07 J/m².", "The surface stress isn't converged with thickness: a thinner slab gives -0.8 N/m.", "The remaining notes are on the crystal's structure and ground state.", "The crystal lies 21 meV per atom above another structure of this formula, one from the Materials Project in space group Cmc2_1.", "At its size, the gap in r²SCAN is typically 20 to 40% too narrow, by our tests, and can be under half the real one."]}, "run_times": {"this_property": ["The learned potential PET-OMat, first guess at the structure, which DFT may not use (12 atoms): 11 s on 4 vCPUs (AMD EPYC).", "The learned potential PET-OMat, screening and relaxations of candidate slabs, 3 runs (at most 128 atoms): from 78 s (1 face) to 4.4 min (14 faces) on 16 vCPUs, summing to 7.9 min.", "r²SCAN relaxation in a fixed cell, 6 runs (cell with vacuum): from 21 s (36 atoms, 16 k-points, 4 steps) to 67 s (60 atoms, 20 k-points, 8 steps) on 16 vCPUs (Intel Xeon), summing to 4.6 min.", "r²SCAN single point, 7 runs (cell with vacuum): from 13 s (48 atoms, 6 k-points) to 49 s (36 atoms, 36 k-points) on 16 vCPUs, summing to 3.7 min.", "r²SCAN single point, 5 runs: from 23 s (12 atoms, 200 k-points) to 36 s (36 atoms, 9 k-points, cell with vacuum) on 4 vCPUs (Intel Xeon), summing to 2.4 min.", "r²SCAN single point with band energies, 3 runs (cell with vacuum): from 47 s (60 atoms, 36 k-points, bands at 38 k-points) to 2.1 min (60 atoms, 25 k-points, bands at 29 k-points) on 16 vCPUs, summing to 4.5 min.", "r²SCAN single point with band energies, 2 runs (12 atoms, bands at 1 k-point): 13 s (5×5×5 k-mesh) and 14 s (150 k-points) on 4 vCPUs (Intel Xeon).", "HSE06 single point with band energies (12 atoms, 5×5×5 k-mesh, bands at 1 k-point): 22 s on 16 vCPUs (Intel Xeon).", "HSE06 single point, 3 runs (cell with vacuum): from 27 s (36 atoms, 9 k-points) to 2.2 min (48 atoms, 6 k-points) on 16 vCPUs (Intel Xeon), summing to 3.5 min.", "Together these used 6.7 vCPU-hours.", "These runs were for 3 cuts of its faces together."]}}